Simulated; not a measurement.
{"formula": "BaCuCrF7", "space_group": "C2", "property": "relaxed structure and formation energy", "method": {"name": "r²SCAN+U (U = 1 eV on Cr)", "program": "dft", "known_error": "On oxides and halides with a U in our tests, it missed measured formation enthalpies by 0.03 eV per atom and volumes by 1% on average. Its competing phases and elements may have used any of our builds. Put on one zero, their energies agreed within 0.13 meV per atom in nine of ten, but about one magnetic run in fifty ended in another state."}, "notes": ["A learned potential took the relaxation's first steps, and DFT finished it. No distortion of lower symmetry was looked for, except any that an order of spins or orbitals brings, so the crystal may be unstable against one.", "The hull is built from a list of measured and predicted phases of these elements, in the same method. Most of those were relaxed by a learned potential and then loosely by DFT, which in a few left the potential's cell as it was.", "The energies of the metals with a U, and of O₂, F₂ and Cl₂, each have a shift that is fitted to measured formation enthalpies.", "In our tests on fluorides of Cr and Co, the method favoured the metal's higher valence by about 0.2 eV per metal atom, which bears on the energy above the hull.", "A label such as Ba1 counts that element's sites, in the structure's order.", "The formation energy is relative to bcc Ba, fcc Cu, Cr's fitted energy and F₂'s fitted energy.", "Our list of phases has no other structure of this formula, so none was compared.", "Its gap is called direct or indirect in the zone of the magnetic cell, which is twice as large as the crystal's primitive cell and folds its bands.", "r²SCAN+U can choose the wrong magnetic order, or give one to a crystal that really has none."], "caution": "Some of these results are doubtful; see the notes after them.", "values": {"formation_energy_eV_per_atom": -3.083, "energy_above_hull_meV_per_atom": 2, "band_gap_eV": 1.37, "gap_is_direct": true, "least_direct_gap_eV": 1.37, "density_g_per_cm3": 4.93, "volume_Å3_per_atom": 12.98, "magnetic_order": "antiferromagnetic", "kind_of_order_is_decided_in_this_method": false, "net_moment_μB_per_formula_unit": 0.0, "dimensions_of_bonding": 3, "is_polar": true, "nearest_neighbours_Å": {"Cu–F": 1.84, "Cr–F": 1.87, "Ba–F": 2.67}, "neighbours": {"Ba1 and Ba2": "12 F at 2.67 to 3.11 Å [BaF₁₂ anticuboctahedron; more F from 3.67 Å]", "Cu": "6 F at 1.84 to 2.24 Å [CuF₆ octahedron, uneven bonds, angles 74 to 107°]", "Cr": "6 F at 1.87 to 1.96 Å [CrF₆ octahedron, angles 85 to 95°]", "F1": "2 Cu at 1.91 Å (131° apart) and 2 Ba at 3.11 Å", "F2": "2 Cr at 1.96 Å (131° apart) and 2 Ba at 3.07 Å", "F3 and F6": "1 Cr at 1.90 to 1.91 Å, 1 Cu at 2.02 to 2.05 Å (Cr–F–Cu 124 to 129°) and 1 Ba at 2.94 to 2.95 Å", "F4": "1 Cr at 1.87 Å and 2 Ba at 2.67 and 2.70 Å", "F5": "1 Cu at 1.84 Å and 2 Ba at 2.70 and 2.72 Å", "F7 and F8": "1 Cr at 1.93 Å, 1 Cu at 2.15 to 2.24 Å (Cr–F–Cu 98 to 101°) and 2 Ba at 2.88 to 2.92 Å"}, "shortest_distances_of_other_pairs_Å": {"Cu–Cr": 3.15, "Cu–Cu": 3.48, "Cr–Cr": 3.57, "Ba–Cr": 3.74, "Ba–Cu": 3.74}, "lowest_mixture_of_other_formulas": [{"formula": "BaCrF5", "space_group": "P2_12_12_1", "share_of_atoms": 0.7, "formation_energy_eV_per_atom": -3.615, "structure_is_from": "the Materials Project"}, {"formula": "CuF2", "space_group": "P2_1/c", "share_of_atoms": 0.3, "formation_energy_eV_per_atom": -1.847, "structure_is_from": "the Materials Project"}], "energy_above_that_mixture_meV_per_atom": 2}, "structure": {"cell": {"a": 10.636, "b": 9.872, "c": 5.636, "beta": 118.63}, "sites": [["Ba", "2a", 0, 0, 0], ["Ba", "2b", 0, 0.3681, 0.5], ["Cu", "4c", 0.1846, 0.5818, 0.123], ["Cr", "4c", 0.1897, 0.7949, 0.6329], ["F", "2a", 0, 0.5022, 0], ["F", "2b", 0, 0.8766, 0.5], ["F", "4c", 0.1215, 0.7398, 0.2686], ["F", "4c", 0.1274, 0.2273, 0.2628], ["F", "4c", 0.131, 0.1394, 0.7641], ["F", "4c", 0.1334, 0.6301, 0.7325], ["F", "4c", 0.246, 0.8845, 0.9727], ["F", "4c", 0.2461, 0.9584, 0.5226]], "relaxed_in": "r²SCAN+U (U = 1 eV on Cr)", "before_relaxation": {"source": "a guess, made by putting other elements into another crystal's structure, and relaxing or resizing it with learned potentials", "space_group": "C2", "cell": {"a": 10.597, "b": 9.871, "c": 5.629, "beta": 118.51}, "sites": [["Ba", "2a", 0, 0, 0], ["Ba", "2b", 0, 0.3671, 0.5], ["Cu", "4c", 0.1852, 0.578, 0.1253], ["Cr", "4c", 0.1895, 0.7924, 0.6309], ["F", "2a", 0, 0.4966, 0], ["F", "2b", 0, 0.8747, 0.5], ["F", "4c", 0.1204, 0.7354, 0.2676], ["F", "4c", 0.1258, 0.2261, 0.2606], ["F", "4c", 0.1299, 0.1379, 0.7596], ["F", "4c", 0.1345, 0.628, 0.7333], ["F", "4c", 0.2449, 0.883, 0.9698], ["F", "4c", 0.2456, 0.9552, 0.5167]]}}, "notes_on_the_results": {"notes": ["Through its 12 F, Ba1 shares faces with 2 Cr, edges with 4 Ba, 2 Cu and 2 Cr, and corners with 2 Ba, 4 Cu and 2 Cr. Through its 12 F, Ba2 shares faces with 2 Cu, edges with 4 Ba, 2 Cu and 2 Cr, and corners with 2 Ba, 2 Cu and 4 Cr. Through its 6 F, Cu shares a face with 1 Ba, edges with 2 Ba and 1 Cr, and corners with 3 Ba, 1 Cu (Cu–F–Cu 131°) and 2 Cr. Through its 6 F, Cr shares a face with 1 Ba, edges with 2 Ba and 1 Cu, and corners with 3 Ba, 2 Cu and 1 Cr (Cr–F–Cr 131°).", "The relaxed crystal is itself among the listed phases, one built by analogy with a form of BaCuFeF₇.", "The magnetic order is undecided, since the lowest states are too close to rank with confidence.", "Occupations of the d shells' natural orbitals, out of 1 for each spin, with U = 1 eV on Cr: Cr, majority 0.98, 0.97 × 2, 0.24 × 2 and minority 0.20 × 2, 0.09 × 3.", "The crystal has moments on Cu, which has no U, and in our tests on such compounds the gap in r²SCAN+U was typically a third of HSE06's."]}, "run_times": {"relaxation_and_ground_state": ["The learned potential PET-OMat, first guess at the structure, which DFT may not use (20 atoms): 7 s on 4 vCPUs (AMD EPYC).", "r²SCAN+U single point, 8 runs (20 atoms): from 10 s (24 k-points, light settings) to 40 s (32 k-points, spin-polarised, light settings) on 4 vCPUs (Intel Xeon), summing to 3.5 min.", "r²SCAN+U single point, 16 runs (spin-polarised): from 11 s (40 atoms, 12 k-points, light settings) to 63 s (40 atoms, 84 k-points) on 16 vCPUs, summing to 6.1 min.", "r²SCAN+U relaxation, 3 runs (spin-polarised): from 28 s (20 atoms, 36 k-points, 7 steps) to 51 s (40 atoms, 20 k-points, 5 steps) on 16 vCPUs (Intel Xeon), summing to 2.1 min.", "r²SCAN+U single point with band energies, 3 runs (40 atoms, 84 k-points, spin-polarised): from 2.7 min (bands at 20 k-points) to 4.5 min (bands at 75 k-points) on 16 vCPUs (Intel Xeon), summing to 11 min.", "Together these used 5.5 vCPU-hours."]}}